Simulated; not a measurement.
{"formula": "LiV3O8", "space_group": "P2_1/m", "property": "the optical frequencies, with the atoms that move in each", "method": {"name": "lattice dynamics at Γ, starting from the crystal as relaxed in vdW-DF2", "program": "VASP 6.6.1", "run_in": "vdW-DF2", "as_run": ["VASP calculated the vibrations at Γ from displacements in vdW-DF2, for the relaxed crystal."], "in_general": "The harmonic frequencies at the zone centre of the primitive cell are calculated in the ground state's own method and magnetic order, for a metal or an insulator. They leave out the longitudinal shift, anharmonicity and the rest of the zone, so they can't show that a crystal is stable. Against 15 or more crystals' measurements, r²SCAN's and HSE06's highest frequency was typically 2 or 3% off, more if soft. Our DFT code gives the force constants, or VASP the forces on displaced atoms, from which our own scripts take them. The scripts impose the crystal's symmetry and the acoustic sum rule, and find the modes.", "caveats": ["An imaginary frequency means that in vdW-DF2 the crystal would distort along that vibration."]}, "notes": ["VASP calculated the vibrations at Γ from displacements in vdW-DF2, for the relaxed crystal."], "caution": "Some of these results are doubtful; see the notes after them.", "values": {"lowest_optical_vibration_at_Γ_in_cm⁻¹": -92, "highest_vibration_at_Γ_without_the_longitudinal_shift_in_cm⁻¹": 990}, "structure": {"cell": {"a": 6.801, "b": 3.607, "c": 12.072, "beta": 104.42}, "sites": [["Li", "2e", 0.182, 0.25, 0.179], ["V", "2e", 0.699, 0.25, 0.037], ["V", "2e", 0.7271, 0.25, 0.3078], ["V", "2e", 0.864, 0.25, 0.5814], ["O", "2e", 0.0558, 0.25, 0.4277], ["O", "2e", 0.1813, 0.25, 0.6765], ["O", "2e", 0.3925, 0.25, 0.9598], ["O", "2e", 0.4998, 0.25, 0.2229], ["O", "2e", 0.6668, 0.25, 0.4508], ["O", "2e", 0.7564, 0.25, 0.6879], ["O", "2e", 0.8252, 0.25, 0.9368], ["O", "2e", 0.8733, 0.25, 0.1712]], "relaxed_in": "vdW-DF2", "starting_structure": "a calculated one from the Materials Project"}, "notes_on_the_results": {"notes": ["Optical vibrations at Γ in cm⁻¹, each with the element that has the largest share of its kinetic energy: 92i (95% Li), 91i (94% Li), 63 (76% V), 71 (68% V), 72 (59% O), 78 (52% V), 96 (74% V), 102 (65% V), 128 (76% V), 139 (48% O), 141 (48% O), 164 (65% V), 172 (61% Li), 174 (42% Li), 181 (46% O), 189 (53% O), 196 (48% V), 203 (84% O), 209 (57% O), 217 (71% O), 232 (82% O), 236 (80% O), 236 (62% O), 242 (72% O), 243 (95% O), 251 (80% O), 253 (74% O), 260 (77% O), 265 (75% O), 266 (87% O), 269 (86% O), 277 (82% O), 278 (64% O), 290 (68% O), 296 (92% O), 304 (91% O), 304 (90% O), 305 (77% O), 311 (62% O), 327 (82% Li), 336 (58% Li), 369 (75% O), 371 (84% O), 421 (96% O), 424 (92% O), 427 (87% O), 448 (81% O), 453 (85% O), 454 (96% O), 463 (84% O), 476 (85% O), 483 (85% O), 510 (100% O), 522 (75% O), 544 (69% O), 575 (66% O), 576 (99% O), 608 (99% O), 668 (87% O), 681 (82% O), 697 (97% O), 763 (75% O), 774 (82% O), 910 (75% O), 927 (75% O), 939 (75% O), 941 (75% O), 978 (74% O), 990 (74% O). In a polar crystal these are the transverse frequencies.", "An imaginary frequency means that in vdW-DF2 the crystal would distort along that vibration. Moving the atoms along the vibration at 92i cm⁻¹ would lower the space group to P-1.", "With an imaginary vibration, no element's frequency in step with its copies is given, nor the root mean square of all."]}, "run_times": {"this_calculation": ["VASP, vdW-DF2 forces in one displaced cell for Γ phonons, 48 runs (24 atoms, 60 k-points): 4.1 to 12 min each on 16 vCPUs, summing to 5.3 h."]}}